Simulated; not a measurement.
{"material": "WRh3", "structure_type": "space group P6_3/mmc", "space_group": "P6_3/mmc (194)", "method": "Plane-wave PAW DFT, on a perfect, fully ordered crystal. r²SCAN, PBEsol and RPBE each relaxed it at 0 K within its space group, and searched its primitive cell for a lower electronic or magnetic state. Each keeps its own lattice. The main method is r²SCAN, whose lattice and moments any further method takes, with no such search. Spin–orbit coupling is left out unless it's named. The linearised Boltzmann equation was solved with harmonic phonons and their couplings from density-functional perturbation theory. It leaves out thermal expansion, anharmonicity, defects, and scattering by other electrons or by spins. A mean resistivity is that of the mean conductivity. A mean free path is the Fermi surface's ρλ over the resistivity, unless it's weighted by the current.", "lab_check": "This method missed its lab check. At room temperature the main method differed from the measured phonon-limited resistivities of 10 compounds by a factor of 1.6 on average (7 too low). Studies of one compound can differ by 70%. It differed from 16 less certain values, most of which include defects' resistance, by a factor of 1.9 on average (15 too low).", "conventional_cell_by_method": {"r²SCAN": {"a_A": 5.4669, "c_A": 4.3412}, "PBEsol": {"a_A": 5.4398, "c_A": 4.3276}, "RPBE": {"a_A": 5.5346, "c_A": 4.3942}}, "primitive_cell_in_r²SCAN": {"vectors_A": [[5.4669, 0.0, 0.0], [-2.7334, 4.7345, 0.0], [0.0, 0.0, 4.3412]], "fractional_sites": [["W", 0.3333, 0.6667, 0.25], ["W", 0.6667, 0.3333, 0.75], ["Rh", 0.8331, 0.6662, 0.25], ["Rh", 0.3338, 0.1669, 0.25], ["Rh", 0.8331, 0.1669, 0.25], ["Rh", 0.1669, 0.3338, 0.75], ["Rh", 0.6662, 0.8331, 0.75], ["Rh", 0.1669, 0.8331, 0.75]]}, "by_method": {"r²SCAN": {"resistivity_uohm_cm": {"295 K": {"along a": 22.8, "along c": 18.8, "mean": 21.2}, "373 K": {"along a": 29.2, "along c": 24.0, "mean": 27.2}, "673 K": {"along a": 51.8, "along c": 42.6, "mean": 48.3}}, "at_295_K": {"mean_free_path_nm": {"along a": 5.08, "along c": 4.37}, "current_weighted_mean_free_path_nm": {"along a": 7.08, "along c": 5.88}}, "on_the_0_K_Fermi_surface": {"electron_phonon_coupling": 0.414, "transport_coupling": {"along a": 0.399, "along c": 0.416}, "log_mean_phonon_meV": 20.7, "squared_plasma_energy_eV2": {"along a": 18.9, "along c": 23.6}}}, "PBEsol": {"resistivity_uohm_cm": {"295 K": {"along a": 20.1, "along c": 16.7, "mean": 18.9}, "373 K": {"along a": 25.9, "along c": 21.5, "mean": 24.2}, "673 K": {"along a": 46.4, "along c": 38.4, "mean": 43.4}}, "at_295_K": {"mean_free_path_nm": {"along a": 5.57, "along c": 4.81}, "current_weighted_mean_free_path_nm": {"along a": 7.54, "along c": 6.38}}, "on_the_0_K_Fermi_surface": {"electron_phonon_coupling": 0.372, "transport_coupling": {"along a": 0.359, "along c": 0.371}, "log_mean_phonon_meV": 21.6, "squared_plasma_energy_eV2": {"along a": 19.3, "along c": 23.8}}}, "RPBE": {"resistivity_uohm_cm": {"295 K": {"along a": 24.2, "along c": 20.3, "mean": 22.7}, "373 K": {"along a": 31.0, "along c": 25.9, "mean": 29.1}, "673 K": {"along a": 54.8, "along c": 45.9, "mean": 51.4}}, "at_295_K": {"mean_free_path_nm": {"along a": 4.85, "along c": 4.19}, "current_weighted_mean_free_path_nm": {"along a": 6.7, "along c": 5.6}}, "on_the_0_K_Fermi_surface": {"electron_phonon_coupling": 0.393, "transport_coupling": {"along a": 0.385, "along c": 0.395}, "log_mean_phonon_meV": 19.7, "squared_plasma_energy_eV2": {"along a": 17.3, "along c": 21.0}}}, "r²SCAN with spin–orbit coupling": {"resistivity_uohm_cm": {"295 K": {"along a": 24.0, "along c": 20.3, "mean": 22.6}, "373 K": {"along a": 30.8, "along c": 26.0, "mean": 29.0}, "673 K": {"along a": 54.9, "along c": 46.3, "mean": 51.7}}, "at_295_K": {"mean_free_path_nm": {"along a": 4.88, "along c": 4.21}, "current_weighted_mean_free_path_nm": {"along a": 6.65, "along c": 5.6}}, "on_the_0_K_Fermi_surface": {"electron_phonon_coupling": 0.411, "transport_coupling": {"along a": 0.398, "along c": 0.412}, "log_mean_phonon_meV": 20.7, "squared_plasma_energy_eV2": {"along a": 18.0, "along c": 21.9}}}}, "mean_resistivity_at_295_K": {"range_across_methods_as_percent_of_their_mean": 18.0, "over_copper's_in_the_same_functional": {"r²SCAN": 12.8, "PBEsol": 11.6, "RPBE": 12.2, "r²SCAN with spin–orbit coupling": 13.6}}, "convergence_in_r²SCAN_at_295_K": {"meshes": {"electrons": [12, 12, 15], "phonons": [3, 3, 3], "scattering": [12, 12, 16]}, "compared_with": "only a scattering mesh of half the divisions", "largest_change_of_the_resistivity_along_an_axis_percent": 0.2}, "run_times": ["r²SCAN relaxation of the crystal, with a search for lower electronic states, in the DFT code (8 atoms): 128 s on 32 vCPUs (Intel Xeon).", "PBEsol relaxation of the crystal, with a search for lower electronic states, in the DFT code (8 atoms): 79 s on 32 vCPUs (AMD EPYC 9755).", "RPBE relaxation of the crystal, with a search for lower electronic states, in the DFT code (8 atoms): 107 s on 32 vCPUs (AMD EPYC).", "r²SCAN phonons and phonon-limited resistivity, in the DFT code, 2 runs (8 atoms): 102 to 196 s each on one H100.", "PBEsol phonons and phonon-limited resistivity, in the DFT code, 2 runs (8 atoms): 68 to 119 s each on one H100.", "RPBE phonons and phonon-limited resistivity, in the DFT code, 2 runs (8 atoms): 66 to 153 s each on one H100.", "r²SCAN with spin–orbit coupling phonons and phonon-limited resistivity, in the DFT code, 2 runs (8 atoms): 328 to 481 s each on one H100."]}